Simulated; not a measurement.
{"fragment": "CH3CH2CH2", "formula": "C3H7", "face": "CoSi(100)", "about": "Part of a network of reactions for the thermal atomic layer deposition of CoSi on itself. The slab was cut from the crystal at rev-vdW-DF2's lattice (a = 4.419 Å), and is 7.5 Å thick, with its lowest 50% of atoms held and Co and Si outermost. In rev-vdW-DF2 it had the lowest surface energy, by only 1 to 3%, of 29 endings of 6 low-index faces that aren't polar, each in its smallest cell, at chemical potentials midway between those of the film's equilibria with its two neighbouring solids. In rev-vdW-DF2's tests of this slab with Cl, CO and an adatom, a finer k-mesh than the energies' moved an energy of adsorption by up to 0.008 eV (0.5%), a wider cell (where the site was the same) by 0.005 eV (0.3%), and more held layers by 0.01 eV (0.7%), where the percentages are of those energies' mean size. The clean slab has no moment in rev-vdW-DF2, but r²SCAN+rVV10 has a magnetic state that is 20 meV an atom lower, which isn't used.", "method": "Plane-wave PAW DFT. rev-vdW-DF2 made the structures and vibrations, from starts that learned potentials proposed, and r²SCAN+rVV10, optB88-vdW and RPBE are single points on those structures. optB88-vdW is close kin to rev-vdW-DF2, so their agreement shows little, and RPBE has no dispersion, so it binds large fragments too weakly. A star marks what is adsorbed. Each fragment is alone in its cell on a clean face, where a film that grows is crowded and rough. Energies are electronic, with no zero-point energy unless they say so. The slab is Co48Si48, with its lowest 48 atoms held, in a cell of 1.17 nm² by 25 Å, with a dipole correction. Its k-mesh is 2×2 shifted for structures and 3×3 for energies, which are extrapolated from a Gaussian smearing of 0.2 eV. Each energy had a search for lower electronic states. rev-vdW-DF2's also tested for a magnet, and the other methods have spin only where it found one. Free molecules and solids were relaxed in rev-vdW-DF2 too, in cells and meshes of their own, and each method has one cutoff for them and the slab. Atoms count as bonded within 1.22 times the sum of their covalent radii plus 0.1 Å, and hollows of different stacking aren't told apart. Wavenumbers are with the slab held still, so by the reduced mass the stretch of a bond to one of its atoms is too low, by up to about half where that atom is much the lighter.", "search": "The learned potential PET-MAD relaxed 112 starts, which were made by docking it at random sites. It then tried 64 changes to the lowest. Another learned potential relaxed 144 more starts. DFT relaxed 5 of the proposed structures.", "known_errors": ["Against 9 binding energies of H, O and small molecules on Ru, Rh and Ir, derived from measurements, the mean absolute error was 0.33 eV (29% of the mean size) in rev-vdW-DF2, 0.49 (43%) in r²SCAN+rVV10, 0.33 (29%) in optB88-vdW and 0.29 (25%) in RPBE. In rev-vdW-DF2, all of them were too strong. RPBE's error is mostly that of NH₃ and two alkanes, which it binds too weakly or not at all. In rev-vdW-DF2, 7 differences between them of over 0.2 eV (0.61 on average) were 25% off, and 100% had the right sign. So rev-vdW-DF2 missed our pass mark (0.2 eV and 25%, with differences under 50% off and 85% right in sign). Trends between faces are barely tested. No measured case had a halogen, a precursor or a large ligand, or was on Mo or a compound.", "A random 75 early fragments were searched again, about three times as hard and from another seed. In rev-vdW-DF2 that found a state over 0.1 eV lower (3% of a mean formation energy) in 6 of them, by at most 0.8 eV. The larger ones among them had had about 50 to 65 starts on PET-MAD, where later ones have 112."], "formation_energy_eV": {"reaction": "3 CH4(g) → CH3CH2CH2* + 2.5 H2(g)", "rev-vdW-DF2": 1.18, "r²SCAN+rVV10": 1.22, "optB88-vdW": 1.18, "RPBE": 2.3, "range": "1.12 eV, 76% of their mean size (0.04 eV without RPBE)", "signs": "agree"}, "in_rev-vdW-DF2": {"bonded": "C to 1 Si", "bonds_to_the_slab_Å": {"C1–Si(s)": [1.94]}, "own_bonds_Å": {"C1–H3": 1.14, "C1–C4": 1.53, "C4–C7": 1.52}, "bader_charge_e": -0.58, "bader_charges_e": {"C1": -0.63, "C4": 0.07, "C7": 0.02}, "work_function_eV": {"clean": 4.79, "with_it": 4.26}, "largest_move_of_a_slab_atom_Å": 0.06, "poses_and_their_eV_above_it_on_the_structures_mesh": [["C to 1 Si", 0.0], ["C to 1 Si; H to 1 Co", 0.01], ["C to 1 Si; H to 1 Co", 0.04], ["C to 1 Co and 1 Si; H to 1 Co", 0.05], ["C to 1 Co and 1 Si; H to 1 Co", 0.09]], "structure_Å": "C1 0.00 0.00 1.83; H2 -0.74 -0.69 2.27; H3 -0.54 1.01 1.82; C4 1.25 0.15 2.69; H5 0.95 0.42 3.72; H6 1.85 1.00 2.32; C7 2.13 -1.09 2.75; H8 2.71 -1.23 1.79; H9 1.55 -2.01 2.93; H10 2.92 -1.01 3.51; Si(s) 0.42 -0.64 0.05"}, "run_times": ["a search for a fragment's poses with the learned potential PET-MAD (106 atoms): 599 s on 16 vCPUs (AMD EPYC).", "relaxations with a learned potential, and not DFT (106 atoms): 22 s on one shared H100.", "rev-vdW-DF2 relaxation of a slab, 6 runs (96 to 106 atoms): 26 to 259 s each on 16 vCPUs (AMD EPYC).", "rev-vdW-DF2 single point on a slab, with a search for lower electronic states, 3 runs (96 to 106 atoms): 18 to 601 s each on 16 vCPUs (AMD EPYC).", "r²SCAN+rVV10 single point on a slab, with a search for lower electronic states, 2 runs (96 to 106 atoms): 173 to 299 s each on 16 vCPUs (AMD EPYC).", "optB88-vdW single point on a slab, with a search for lower electronic states, 2 runs (96 to 106 atoms): 42 to 77 s each on 16 vCPUs (AMD EPYC).", "RPBE single point on a slab, with a search for lower electronic states, 2 runs (96 to 106 atoms): 36 to 63 s each on 16 vCPUs (AMD EPYC).", "rev-vdW-DF2 force constants of an adsorbate by finite differences in the DFT code, 2 runs (106 atoms): 701 to 832 s each on 16 vCPUs (AMD EPYC)."]}